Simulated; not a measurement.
{"formula": "Rb2CrMoN4", "space_group": "R3", "property": "effective masses", "method": {"name": "r²SCAN without spin–orbit coupling or phonons, as the bare bands' conductivity masses, averaged over each edge's carriers at 300 K", "program": "The DFT code and BoltzTraP2 26.3.1", "known_error": "We have no test on magnets, whose masses depend strongly on the functional."}, "notes": ["A carrier's mass is the harmonic mean over directions.", "The distance to the next band is the least at one k-point, among the states within 0.1 eV of the edge.", "The moments are held in their order, which a real crystal may have lost at 300 K. Another order, even of nearly the same energy, can halve or double a heavy mass.", "The remaining notes are on the crystal's structure and ground state.", "One of its competing phases is an azide, and r²SCAN makes azides too stable beside N₂. So an azide can seem stable though the real one would release energy by giving off N₂.", "r²SCAN can choose the wrong magnetic order, or give one to a crystal that really has none."], "caution": "Some of these results are doubtful; see the notes after them.", "values": {"electron_mass_mₑ": 0.66, "electron_masses_by_direction_mₑ": {"in the ab plane": 0.71, "along c": 0.58}, "electron_density_of_states_mass_mₑ": 1.0, "effective_density_of_conduction_states_at_300_K_per_cm3": 2.5e+19, "distance_to_the_next_conduction_band_of_its_spin_eV": 0.0, "hole_mass_mₑ": 1.0, "hole_masses_by_direction_mₑ": {"in the ab plane": 1.9, "along c": 0.56}, "hole_density_of_states_mass_mₑ": 2.7, "effective_density_of_valence_states_at_300_K_per_cm3": 1.1e+20, "distance_to_the_next_valence_band_of_its_spin_eV": 0.25}, "structure": {"cell": {"a": 5.817, "c": 14.485}, "sites": [["Rb", "3a", 0, 0, 0], ["Rb", "3a", 0, 0, 0.2559], ["Cr", "3a", 0, 0, 0.5021], ["Mo", "3a", 0, 0, 0.7541], ["N", "3a", 0, 0, 0.6262], ["N", "9b", 0.0056, 0.5754, 0.1286]], "relaxed_in": "r²SCAN", "starting_structure": "a calculated one from the Open Quantum Materials Database"}, "ground_state": {"method": "r²SCAN", "program": "dft", "energy_above_hull_meV_per_atom": 26, "magnetic_order": "antiferromagnetic"}, "notes_on_the_results": {"notes": ["The gap of these bands, 0.12 eV, is well under HSE06's, 1.12, but HSE06 can overstate the gaps of such compounds, so either may be the nearer.", "The real crystal may be a metal, without these band edges.", "The magnetic cell is twice as large as the crystal's primitive cell. That folds the bands, so the next band can be the same one, brought from another wavevector.", "The remaining notes are on the crystal's structure and ground state.", "The crystal's relaxation began in space group I-4 with 8 atoms in the primitive cell, and didn't keep that symmetry.", "Calculated moments can open a gap as narrow as this crystal's in one that is really a metal, as r²SCAN's do in TaSe₂, though a real gap may also be wider."]}, "run_times": {"this_property": ["r²SCAN single point with band energies, 6 runs (16 atoms, 168 k-points, spin-polarised): from 43 s (bands at 1 k-point) to 3.4 min (bands at 320 k-points) on 16 vCPUs (Intel Xeon), summing to 10 min.", "BoltzTraP2, band interpolation and Boltzmann transport (16 atoms, 14 bands, 614 irreducible k-points): 10 s on 4 vCPUs (Intel Xeon).", "Together these used 2.8 vCPU-hours."]}}